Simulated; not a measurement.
{"property": "formation energy and charge levels of a defect in a 2D semiconductor or insulator", "host": "monolayer MoSi₂N₄ (MoSi₂N₄ type (α₁))", "formula": "MoSi2N4", "defect": "an interstitial of Si inside the layer", "symbol": "Si_i", "series": ["Interstitials in monolayer MoSi₂N₄, with what is put in changing", "Monolayers with Si as an interstitial, with the host changing"], "method": "Plane-wave PAW DFT in our DFT code, on a free-standing monolayer that repeats only in its plane, with no symmetry and no vibrations. r²SCAN+rVV10 made 97 rough relaxations in a cell of 112 sites at one k-point, from different sites, remade bonds, random moves and net spins, and from the lowest neutral shapes among 120 relaxations in the learned potential PET-MAD and in another. r²SCAN+rVV10 relaxed the lowest few at each charge in the main cell of 252 sites at Γ, and HSE06, which has no dispersion here, relaxed the lowest few of those, and each charge's shape at the next. r²SCAN+rVV10 also tried HSE06's lowest. rev-vdW-DF2 relaxed only r²SCAN+rVV10's lowest, or failing that HSE06's. Each of these three functionals has its own lattice, which is held. Forces were brought under 0.025 eV/Å. The charges from −2 to +2 were tried. The screened hybrid is a single point on HSE06's structure. It is r²SCAN with a share of exact exchange that follows the sheet's calculated screening, from 10% at short range to 100% at long range. Spin–orbit coupling is only in the values that name it, which are single points with any moment along the normal. Each listed charge's lowest state in the main cell was tested by our DFT code's search for lower electronic states. A charged cell is corrected to a lone defect by our own form of the dielectric-slab correction (after Komsa and others, Phys. Rev. X 4, 031044), with r²SCAN+rVV10's static polarisabilities and the far atoms' potentials.", "lab_check_and_known_error": "This kind missed its lab check for levels, sites and ionisation energies, and passed it for the type of doping. The levels were measured by tunnelling in Mo and W dichalcogenides on substrates, while these sheets are free, and are themselves uncertain by 0.1 to 0.35 eV. With spin–orbit shifts added, HSE06's one-electron levels missed 21 measured depths by 0.30 eV on average (14% of the gap, against a mark of 10%), mostly by being shallower, and ordered 87% of clearly different pairs rightly. Its charge transition levels missed 12 by 0.29 eV (15%), the screened hybrid's by 0.27 (14%), and both ordered only 55% rightly. HSE06 had the measured type of doping in 24 of 26 cases, and the site, shape or spin in 10 of 14, some of them measured on thicker crystals, and two hosts' ionisation energies missed by 3% on average. Before doubtful measurements were set aside those were 25 of 29, 10 of 15 and, for three hosts, 6%. No formation energy was checked against a measurement. In r²SCAN+rVV10, and mostly in Mo and W dichalcogenides, a cell about twice as large moved formation energies and levels by 0.02 eV on average (under 1% of the mean energy or gap), though a shallow carrier's can move by 0.2. In that functional VASP repeated 49 formation energies to 0.02 eV on average (0.7% of their mean size), and 99 levels to under 0.01 eV (0.3% of the gap). In 59 cases from across this kind, a search with three times the starts found an HSE06 state that was over 0.1 eV lower (4% of a typical gap) at 10 of 195 charges, by up to 0.85 eV, though at none in a Mo or W dichalcogenide.", "definitions": "A defect counts as named while its guests stay near their sites and no other atom leaves its own by most of a bond. Other defects of the same atoms, such as swaps, weren't searched in full. Charge transition levels are thermodynamic, between the lowest shapes and spins found at each charge, and include the weakly screened energy of charging a sheet in vacuum. Of the band gaps, only the screened hybrid's and G₀W₀'s have that energy too, so a level just beyond another method's edge (a negative depth) can be inside a free sheet's gap. The screened hybrid's depths can be a few tenths of an eV too large, as its gap is mostly wider than G₀W₀'s and lacks spin–orbit coupling. A substrate or a dielectric would narrow the gap, and make donors and acceptors shallower. A carrier spreads over the cell if its mean weight on the outer half of the atoms is over 60% of that on all. A charge that is only such a carrier isn't counted, and a method that doesn't hold a charge has no value for its levels. A defect that is positive at mid-gap acts as a donor, and one that is negative as an acceptor, while a neutral one may still be a deep trap. There two charges are given where a level lies within 0.1 eV, and a neutral defect's spread carrier counts as given up. The screening length is 2π times the in-plane polarisability. One-electron levels are Kohn–Sham eigenvalues above that method's valence band, aligned by the far atoms with no charge correction. They're among the ten bands on either side of the last filled one, less those that spread over the cell. Without spin or spin–orbit coupling each holds two electrons. HSE06's solid reservoirs have r²SCAN+rVV10's cells, which are scaled to its own minimum unless they hold layers, chains or molecules. In a limit that is rich in one of the host's elements, the monolayer sets the other's, and no further compound is considered. A method in which the monolayer is unstable against its elements has no such limits. Heights count from the bent sheet, and nearest atoms are in Å from the defect's middle, with z along the normal. Moments are Hirshfeld's. A small v is a vacancy.", "notes": ["In HSE06 and r²SCAN+rVV10 neutral Si_i is metastable, since the same atoms are lower as another defect, which is described at the end. No barrier between them was calculated, and no other neutral value is of that form.", "In HSE06 the level to the charge -2 lies well inside the conduction band, and isn't listed.", "In the screened hybrid the charge -1 is stable over less than 0.15 eV, which is within the method's error."], "host_values": {"lattice_constants_Å": {"HSE06": [2.883], "r²SCAN+rVV10": [2.89], "rev-vdW-DF2": [2.903]}, "bonds_in_HSE06_Å": {"Si–N": [1.73, 1.74], "Mo–N": [2.07]}, "band_gap_eV": {"HSE06": 2.28, "screened hybrid": 2.85, "r²SCAN+rVV10": 1.9, "rev-vdW-DF2": 1.77, "r²SCAN+rVV10 with spin–orbit coupling": 1.9, "G₀W₀ from r²SCAN, on HSE06's structure": 2.65}, "valence_band_from_the_vacuum_eV": {"HSE06": -5.79, "screened hybrid": -6.03, "r²SCAN+rVV10": -5.47, "rev-vdW-DF2": -5.58, "r²SCAN+rVV10 with spin–orbit coupling": -5.47}, "static_screening_length_in_r²SCAN+rVV10_Å": 49.4, "formation_energy_eV_per_formula_unit": {"HSE06": -7.01, "r²SCAN+rVV10": -7.9, "rev-vdW-DF2": -7.17}}, "formation_energy_when_neutral_eV": {"caution": "Some of these results are doubtful; see the notes after them.", "from diamond-structure Si": {"HSE06": 7.53, "r²SCAN+rVV10": 7.55, "rev-vdW-DF2": 7.48}, "notes_on_the_results": {"caution": ["At the charge 0 the same atoms were 3.2 eV lower as another defect, in HSE06, which isn't counted."]}}, "energy_released_as_the_free_neutral_atom_joins_the_sheet_eV": {"HSE06": -2.95, "r²SCAN+rVV10": -2.74, "rev-vdW-DF2": -2.86}, "charge_with_the_Fermi_level_at_mid_gap": {"HSE06": "0", "screened hybrid": "0", "r²SCAN+rVV10": "0", "rev-vdW-DF2": "0"}, "charges_stable_within_the_gap": {"HSE06": [1, 0], "screened hybrid": [1, 0, -1]}, "charge_transition_levels": [{"transition": "(+2/+1)", "from_the_vacuum_eV": {"HSE06": -6.19, "screened hybrid": -6.14, "r²SCAN+rVV10": -6.07, "rev-vdW-DF2": -6.16, "r²SCAN+rVV10 with spin–orbit coupling": -6.07}, "above_the_valence_band_eV": {"HSE06": -0.4, "screened hybrid": -0.11, "r²SCAN+rVV10": -0.59, "rev-vdW-DF2": -0.58, "r²SCAN+rVV10 with spin–orbit coupling": -0.59}, "below_the_conduction_band_eV": {"HSE06": 2.68, "screened hybrid": 2.96, "r²SCAN+rVV10": 2.5, "rev-vdW-DF2": 2.35, "r²SCAN+rVV10 with spin–orbit coupling": 2.5}}, {"transition": "(+1/0)", "caution": "Some of these results are doubtful; see the notes after them.", "from_the_vacuum_eV": {"HSE06": -5.21, "screened hybrid": -5.14, "r²SCAN+rVV10": -5.11, "rev-vdW-DF2": -5.32, "r²SCAN+rVV10 with spin–orbit coupling": -5.11}, "above_the_valence_band_eV": {"HSE06": 0.59, "screened hybrid": 0.88, "r²SCAN+rVV10": 0.37, "rev-vdW-DF2": 0.26, "r²SCAN+rVV10 with spin–orbit coupling": 0.37}, "below_the_conduction_band_eV": {"HSE06": 1.7, "screened hybrid": 1.97, "r²SCAN+rVV10": 1.54, "rev-vdW-DF2": 1.5, "r²SCAN+rVV10 with spin–orbit coupling": 1.53}, "notes_on_the_results": {"caution": ["At the charge 0 the same atoms were 3.2 eV lower as another defect, in HSE06, which isn't counted."]}}, {"transition": "(0/-1)", "caution": "Some of these results are doubtful; see the notes after them.", "from_the_vacuum_eV": {"HSE06": -3.36, "screened hybrid": -3.3, "r²SCAN+rVV10": -3.36, "rev-vdW-DF2": -3.75, "r²SCAN+rVV10 with spin–orbit coupling": -3.36}, "above_the_valence_band_eV": {"HSE06": 2.44, "screened hybrid": 2.73, "r²SCAN+rVV10": 2.11, "rev-vdW-DF2": 1.83, "r²SCAN+rVV10 with spin–orbit coupling": 2.11}, "below_the_conduction_band_eV": {"HSE06": -0.15, "screened hybrid": 0.12, "r²SCAN+rVV10": -0.21, "rev-vdW-DF2": -0.07, "r²SCAN+rVV10 with spin–orbit coupling": -0.21}, "notes_on_the_results": {"caution": ["At the charge 0 the same atoms were 3.2 eV lower as another defect, in HSE06, which isn't counted."]}}], "agreement_of_the_methods": "HSE06, r²SCAN+rVV10 and rev-vdW-DF2 agree on the sign of the formation energy from the elements, and span 0.07 eV, or 1% of the largest. HSE06, screened hybrid, r²SCAN+rVV10 and rev-vdW-DF2 agree on its charge at mid-gap. From the vacuum, the 4 functionals' (+2/+1) levels span 0.12 eV, or 5% of HSE06's gap. From the vacuum, the 4 functionals' (+1/0) levels span 0.21 eV, or 9% of HSE06's gap. From the vacuum, the 4 functionals' (0/-1) levels span 0.45 eV, or 20% of HSE06's gap.", "states": [{"charge": 2, "method": "HSE06", "net_spin_μB": 2, "structure": "One Mo lies 1.23 Å along the normal from a site of Mo, with 3 N at 1.91 and 1.93 (×2) Å, 4 Si at 2.22, 2.61 and 2.63 (×2) Å and 6 Mo at 3.12 (×2), 3.13 (×2) and 3.17 (×2) Å. From it, that site's other neighbours are 3 N at 3.11 (×2) and 3.14 Å. One Si lies 0.99 Å along the normal from a site of Mo, with 3 N at 1.74 Å and 7 Mo at 2.22 and 3.06 (×6) Å.", "largest_moments_μB": ["Mo 1.12", "Mo 0.16", "Mo 0.15", "Mo 0.12", "Mo 0.10", "N 0.05", "Mo -0.05"], "Bader_charges_e": ["Mo +0.69", "Si +2.85"], "one_electron_levels_in_the_gap_eV": {"HSE06": ["0.84: up, empty, 60% on Mo, 32% on N, 8% on Si", "0.87: down, empty, 57% on Mo, 34% on N, 9% on Si", "1.93 (×2): down, empty, 66% on Mo, 26% on N, 8% on Si"], "r²SCAN+rVV10 with spin–orbit coupling": ["0.06 (×2): filled", "0.41: empty", "0.48: empty", "1.27: empty", "1.36: empty"]}, "charge_correction_eV": 4.43, "nearest_atoms": ["Mo 0.00 -0.02 -1.23", "Si 0.00 0.01 0.99", "N 0.00 1.69 1.40", "N -1.46 -0.83 1.39", "N 1.46 -0.84 1.39", "N 0.00 1.89 -1.34", "N 1.66 -0.98 -1.42", "N -1.66 -0.98 -1.42", "Si -0.01 1.75 -3.16", "Si 1.51 -0.90 -3.19", "Si -1.52 -0.89 -3.19", "Si 0.00 1.72 3.15", "Si -1.48 -0.85 3.15", "Si 1.48 -0.85 3.15", "N 1.44 0.83 -3.51", "N -1.45 0.83 -3.52", "N 0.00 -1.69 -3.57", "Mo -1.46 -2.49 -0.02", "Mo -2.89 0.00 -0.02", "Mo 1.46 -2.49 -0.02", "Mo 2.89 0.00 -0.02", "Mo 1.44 2.52 0.00", "Mo -1.45 2.52 0.00", "N 1.45 0.84 3.56", "N 0.00 -1.67 3.56", "N -1.46 0.84 3.56"], "next_states_found": [{"higher_by_eV": {"HSE06": 0.12}, "net_spin_μB": 0, "structure": "One Mo lies 1.22 Å along the normal from a site of Mo, with 3 N at 1.89 and 1.92 (×2) Å, 4 Si at 2.23 and 2.63 (×3) Å and 6 Mo at 3.10 (×2), 3.15 (×2) and 3.18 (×2) Å. From it, that site's other neighbours are 3 N at 3.10 (×2) and 3.14 Å. One Si lies 1.00 Å along the normal from a site of Mo, with 3 N at 1.73 Å and 7 Mo at 2.23 and 3.06 (×6) Å. Its moments are opposed (a broken-symmetry state), so this isn't a true gap between multiplets."}]}, {"charge": 1, "method": "HSE06", "net_spin_μB": 3, "structure": "One Mo lies 1.19 Å along the normal from a site of Mo, with 3 N at 1.93 Å, 4 Si at 2.19 and 2.63 (×3) Å and 6 Mo at 3.13 Å. From it, that site's other neighbours are 3 N at 3.09 Å. One Si lies 1.01 Å along the normal from a site of Mo, with 3 N at 1.73 Å and 7 Mo at 2.19 and 3.07 (×6) Å.", "largest_moments_μB": ["Mo 1.32", "Mo 0.16", "Mo 0.16", "Mo 0.16", "Mo 0.16", "Mo 0.16", "Mo 0.16"], "Bader_charges_e": ["Mo +0.62", "Si +2.85"], "one_electron_levels_in_the_gap_eV": {"HSE06": ["0.10 (×2): up, filled, 69% on Mo, 26% on N, 5% on Si", "0.36: up, filled, 56% on Mo, 36% on N, 8% on Si", "1.12: down, empty, 56% on Mo, 34% on N, 9% on Si"], "r²SCAN+rVV10 with spin–orbit coupling": ["0.27 (×2): filled", "0.34: filled", "0.72: empty", "1.68: empty", "1.72: empty"]}, "charge_correction_eV": 1.12, "nearest_atoms": ["Mo 0.00 0.00 -1.19", "Si 0.00 0.00 1.00", "N 1.46 -0.84 1.40", "N -1.46 -0.84 1.40", "N 0.00 1.69 1.40", "N 0.00 1.92 -1.40", "N 1.66 -0.96 -1.40", "N -1.66 -0.96 -1.40", "Si 0.00 1.74 -3.16", "Si 1.51 -0.87 -3.16", "Si -1.51 -0.87 -3.16", "Si 0.00 1.71 3.14", "Si 1.48 -0.85 3.14", "Si -1.48 -0.85 3.14", "Mo 2.90 -0.01 -0.01", "Mo -2.90 -0.01 -0.01", "Mo -1.44 2.51 -0.01", "Mo 1.45 -2.51 -0.01", "Mo 1.44 2.51 -0.01", "Mo -1.45 -2.51 -0.01", "N -1.46 0.84 -3.56", "N 1.46 0.84 -3.56", "N 0.00 -1.68 -3.56", "N 1.45 0.84 3.57", "N 0.00 -1.68 3.57", "N -1.45 0.84 3.57"], "next_states_found": [{"higher_by_eV": {"HSE06": 0.12}, "net_spin_μB": 1, "structure": "One Mo lies 1.17 Å along the normal from a site of Mo, with 3 N at 1.92 (×2) and 1.94 Å, 4 Si at 2.19, 2.63 (×2) and 2.66 Å and 6 Mo at 3.12 (×4) and 3.13 (×2) Å. From it, that site's other neighbours are 3 N at 3.08 Å. One Si lies 1.02 Å along the normal from a site of Mo, with 3 N at 1.73 Å and 7 Mo at 2.19 and 3.07 (×6) Å."}]}, {"charge": 0, "method": "HSE06", "net_spin_μB": 2, "structure": "One Mo lies 1.13 Å along the normal from a site of Mo, with 3 N at 1.93 Å, 4 Si at 2.17 and 2.65 (×3) Å and 6 Mo at 3.11 Å. From it, that site's other neighbours are 3 N at 3.05 Å. One Si lies 1.04 Å along the normal from a site of Mo, with 3 N at 1.73 Å and 7 Mo at 2.17 and 3.08 (×6) Å.", "largest_moments_μB": ["Mo 1.27", "Si 0.05", "Mo 0.05", "Mo 0.05", "Mo 0.05", "Mo 0.05"], "Bader_charges_e": ["Mo +0.60", "Si +2.87"], "one_electron_levels_in_the_gap_eV": {"HSE06": ["0.37 (×2): up, filled, 69% on Mo, 25% on N, 5% on Si", "0.59: up, filled, 55% on Mo, 36% on N, 9% on Si", "0.70: down, filled, 55% on Mo, 35% on N, 9% on Si"], "r²SCAN+rVV10 with spin–orbit coupling": ["0.53 (×2): filled", "0.57: filled", "0.66: filled", "1.86: empty", "1.90: empty"]}, "nearest_atoms": ["Mo 0.00 0.00 -1.13", "Si 0.00 0.00 1.03", "N 0.00 1.69 1.40", "N 1.47 -0.85 1.40", "N -1.46 -0.85 1.40", "N 0.00 1.91 -1.42", "N -1.66 -0.96 -1.41", "N 1.66 -0.96 -1.41", "Si 0.00 1.73 -3.15", "Si -1.49 -0.86 -3.15", "Si 1.49 -0.86 -3.15", "Si 1.48 -0.85 3.14", "Si -1.48 -0.85 3.14", "Si 0.00 1.71 3.14", "Mo 1.45 -2.51 -0.01", "Mo 2.90 0.00 -0.01", "Mo -2.90 0.00 -0.01", "Mo -1.45 -2.51 -0.01", "Mo -1.45 2.51 -0.01", "Mo 1.45 2.51 -0.01", "N -1.47 0.85 -3.58", "N 1.47 0.85 -3.58", "N 0.00 -1.70 -3.58", "N 1.46 0.84 3.58", "N 0.00 -1.68 3.58", "N -1.46 0.84 3.58"]}, {"charge": -1, "method": "HSE06", "net_spin_μB": 1, "structure": "One Mo lies 1.15 Å along the normal and 0.09 Å sideways from a site of Mo, with 3 N at 1.94 and 1.96 (×2) Å, 4 Si at 2.14, 2.59 and 2.61 (×2) Å and 6 Mo at 3.05 (×2), 3.11 (×2) and 3.19 (×2) Å. From it, that site's other neighbours are 3 N at 3.02 and 3.09 (×2) Å. One Si lies 0.99 Å along the normal from a site of Mo, with 3 N at 1.74 Å and 7 Mo at 2.14, 3.06 (×4) and 3.08 (×2) Å.", "largest_moments_μB": ["Mo 0.66", "Mo 0.08", "Mo 0.08"], "Bader_charges_e": ["Mo +0.34", "Si +2.85"], "one_electron_levels_in_the_gap_eV": {"HSE06": ["0.85: up, filled, 55% on Mo, 35% on N, 9% on Si", "0.99: up, filled, 69% on Mo, 24% on N, 7% on Si", "1.33: up, filled, 65% on Mo, 26% on N, 9% on Si", "0.92: down, filled, 55% on Mo, 35% on N, 10% on Si", "1.62: down, filled, 64% on Mo, 26% on N, 9% on Si"], "r²SCAN+rVV10 with spin–orbit coupling": ["0.81: filled", "0.86: filled", "1.06: filled", "1.35: filled", "1.63: filled"]}, "charge_correction_eV": 1.1, "nearest_atoms": ["Mo -0.05 -0.03 -1.16", "Si 0.03 0.02 0.98", "N 0.03 1.70 1.40", "N 1.49 -0.82 1.40", "N -1.44 -0.83 1.40", "N -1.71 -0.99 -1.45", "N 0.02 1.91 -1.40", "N 1.67 -0.93 -1.40", "Si -1.49 -0.86 -3.15", "Si 0.05 1.70 -3.11", "Si 1.50 -0.81 -3.11", "Si 1.50 -0.84 3.13", "Si 0.03 1.72 3.13", "Si -1.45 -0.84 3.13", "Mo -1.41 2.52 -0.01", "Mo 1.48 -2.48 -0.01", "Mo 2.92 0.03 -0.01", "Mo 1.49 2.52 -0.01", "Mo -2.88 0.00 -0.02", "Mo -1.44 -2.49 -0.02", "N -1.44 0.85 -3.59", "N 0.02 -1.67 -3.59", "N 1.53 0.88 -3.64", "N 0.03 -1.67 3.58", "N 1.49 0.86 3.58", "N -1.43 0.86 3.58"], "next_states_found": [{"higher_by_eV": {"HSE06": 0.11}, "net_spin_μB": 1, "structure": "One N lies 0.81 Å inwards and 1.23 Å sideways from a site of Si, with 3 Si at 1.66 and 1.87 (×2) Å and 1 Mo at 2.18 Å. From it, that site's other neighbours are 3 N at 2.40 (×2) and 2.97 Å. One Si lies 1.28 Å outwards and 0.08 Å sideways from a site of Si, with 3 N at 1.80 (×2) and 1.88 Å and 1 Si at 2.62 Å. One Si lies 0.44 Å outwards and 0.35 Å sideways from a site of N, with 2 N at 1.66 and 1.99 Å, 3 Mo at 2.34 (×2) and 2.65 Å and 1 Si at 2.62 Å. From it, that site's other neighbours are 1 N at 2.90 Å. Those two sites are 1.74 Å apart, one above the other."}]}], "lowest_neutral_shapes_of_the_search": [{"method": "r²SCAN+rVV10, roughly, in the small cell", "above_the_lowest_eV": 0.0, "net_spin_μB": 2, "structure": "One Mo lies 1.14 Å along the normal from a site of Mo, with 3 N at 1.94 Å, 4 Si at 2.17 and 2.65 (×3) Å and 6 Mo at 3.11 Å. From it, that site's other neighbours are 3 N at 3.07 Å. One Si lies 1.04 Å along the normal from a site of Mo, with 3 N at 1.73 Å and 7 Mo at 2.17 and 3.08 (×6) Å."}, {"method": "r²SCAN+rVV10, roughly, in the small cell", "above_the_lowest_eV": 1.28, "net_spin_μB": 0, "structure": "One N lies 0.94 Å outwards and 1.10 Å sideways from a site of N, with 4 Si at 1.69, 1.75 and 2.04 (×2) Å and 1 Mo at 2.24 Å. From it, that site's other neighbours are 2 Mo at 3.40 Å and 1 N at 3.63 Å. One Si lies 0.28 Å outwards and 0.45 Å sideways from a site of N, with 2 N at 1.69 and 2.04 Å, 3 Mo at 2.27 (×2) and 2.62 Å and 1 Si at 2.32 Å."}, {"method": "r²SCAN+rVV10, roughly, in the small cell", "above_the_lowest_eV": 1.42, "net_spin_μB": 0, "structure": "One Si lies 1.57 Å from the sheet's middle plane, bridging two atoms, with 3 N at 1.66 and 1.90 (×2) Å, 3 Mo at 2.11 and 2.98 (×2) Å and 3 Si at 2.31 Å. Of the host's atoms, these have drawn apart: Mo–N from 2.08 to 3.06 Å."}], "the_same_neutral_atoms_as_another_defect": {"lower_by_eV": {"HSE06": 3.23, "r²SCAN+rVV10": 3.36}, "method": "HSE06", "net_spin_μB": 0, "structure": "One Si lies 2.20 Å beyond the sheet's outer plane of atoms, in line with a site of N along the normal, with 1 N at 2.16 Å."}, "run_times": ["r²SCAN+rVV10 single point in our DFT code (112 atoms): 21 s on 4 vCPUs (AMD EPYC).", "r²SCAN+rVV10 rough relaxations of the search, up to eight in turn, in our DFT code, 20 runs (113 atoms): 133 to 3,506 s each on 4 vCPUs (AMD EPYC, Intel Xeon).", "relaxations with a learned potential, and not DFT (113 atoms): 16 s on one shared H100.", "relaxations with the learned potential PET-MAD, and not DFT (113 atoms): 336 s on 16 vCPUs (Intel Xeon).", "r²SCAN+rVV10 single point in our DFT code, 7 runs (252 to 253 atoms): 46 to 455 s each on 16 vCPUs (AMD EPYC, AMD EPYC 9755, Intel Xeon).", "r²SCAN+rVV10 relaxation in our DFT code, 10 runs (253 atoms): 129 to 1,568 s each on 16 vCPUs (AMD EPYC, Intel Xeon).", "HSE06 single point in our DFT code (252 atoms): 15 s on one H200.", "HSE06 relaxation in our DFT code, 13 runs (253 atoms): 18 to 52 s each on one H100.", "r²SCAN+rVV10 search for a lower electronic state in our DFT code, 7 runs (253 atoms): 590 to 2,436 s each on 16 vCPUs (AMD EPYC, Intel Xeon).", "HSE06 search for a lower electronic state in our DFT code, 6 runs (253 atoms): 66 to 130 s each on one H100.", "screened hybrid single point in our DFT code (252 atoms): 31 s on one H200.", "screened hybrid single point with a search for a lower electronic state in our DFT code, 5 runs (253 atoms): 85 to 201 s each on one H100.", "rev-vdW-DF2 single point in our DFT code (252 atoms): 52 s on 16 vCPUs (AMD EPYC).", "rev-vdW-DF2 relaxation with a search for a lower electronic state in our DFT code, 5 runs (253 atoms): 154 to 753 s each on 16 vCPUs (AMD EPYC, Intel Xeon).", "r²SCAN+rVV10 spin–orbit single point in our DFT code (252 atoms): 25 s on one H200.", "r²SCAN+rVV10 spin–orbit single point with a search for a lower electronic state in our DFT code, 5 runs (253 atoms): 45 to 71 s each on one H100."]}